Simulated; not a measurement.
{"formula": "Ge", "space_group": "Fd-3m", "property": "point defect", "of": {"defect": "B on Ge's site"}, "method": {"name": "DD-RSH-CAM supercell at one k-point, with the atoms relaxed from where r²SCAN left them after a search in PBEsol, and corrected for its size, with r²SCAN's changes of energy in a larger supercell of 128 atoms", "program": "VASP 6.6.1, with our DFT code for the band gap and the permittivities, and pydefect 0.10.1 for the correction", "known_error": "Four deep acceptors' levels were 0.4 to 1.2 eV deeper than measured; those tests had no larger supercell and no relaxation in the hybrid. This method failed a later check on impurities in Ge, which was that check's only host with a gap under 1 eV. It missed 3 of 7 measured levels, and we allowed at most a fifth. With each missed one put at a band edge, it was off by 30% of the gap on average, and a guess of mid-gap by 38%. That leaves out 23 more, which it hadn't settled or hadn't been run for."}, "notes": ["Only the nearest neighbours are listed, so longer bonds may be left out.", "A shallow level's depth isn't the hybrid's own, since the model takes its mass and permittivity from the study in r²SCAN."], "caution": "Some of these results are doubtful; see the notes after them.", "structure": {"origin_choice": 2, "cell": {"a": 5.673}, "sites": [["Ge", "8a", 0.125, 0.125, 0.125]], "relaxed_in": "r²SCAN", "starting_structure": "a measured one from the Crystallography Open Database"}, "values": {"host_band_gap_eV": 0.69, "stable_charges": [0, -1], "transition_levels": [{"charges": "0/-1", "above_valence_band_eV": 0.01, "below_conduction_band_eV": 0.68, "kind": "shallow acceptor"}]}, "measured": ["Measured on Ge (Fd-3m): defect level above the valence band 0.01 eV (for B, acceptor ionization energy).", "Measured on Ge (diamond, Fd-3m): defect level above the valence band 0.01 eV (for B, acceptor).", "Measured on Ge (Fd-3m): defect level above the valence band 10.82 meV, or 0.01082 eV (for B, acceptor, ionization energy).", "Measured on Ge (Fd-3m): defect level above the valence band 0.01 eV (for B, acceptor, substitutional).", "Measured on Ge (Fd-3m): defect level above the valence band 0.0104 eV (for B, acceptor, Ge site).", "Measured on Ge (Fd-3m): defect level above the valence band 0.0104 eV (for B, 300 K, acceptor)."], "ground_state": {"method": "r²SCAN", "program": "our DFT code", "energy_above_hull_meV_per_atom": 0, "magnetic_order": "none"}, "notes_on_the_results": {"notes": ["Charges from +1 to −1 were calculated, in a supercell of 54 atoms whose images lie 12.0 Å apart. There, at one mean-value k-point, away from Γ, VASP relaxed seven defect structures with PBEsol, and then, with r²SCAN, the best at each charge that the defect held. A relaxation stops, often at its first step in the second functional, once it is predicted to gain under 4 meV more in the first or 8 meV in the second, and that gain is counted. One that runs out of steps may have up to 50 meV left. The size correction (after Kumagai and Oba) uses a static permittivity of 17.5. Across a direct gap of only 0.37 eV that permittivity may be too large, and so the correction too small.", "VASP then relaxed the perfect cell and two of the defect's structures in DD-RSH-CAM, on the same lattice. The perfect cell's atoms hardly moved. The valence-band top is the perfect cell's highest level, moved by r²SCAN's step from its k-point to the true top, and the gap of 0.7 eV is DD-RSH-CAM's by our DFT code. DD-RSH-CAM's share of exact exchange falls from 100% at short range to 6% at long range, which is the inverse of the crystal's electronic permittivity, and is half way between at 0.4 Å.", "With r²SCAN, VASP also relaxed the states that are stable or nearly so in a larger supercell, of 128 atoms whose images lie 16.0 Å apart, and corrected them likewise. That changed their energies by −0.07 eV at −1. DD-RSH-CAM wasn't run in that cell, and its energies at those charges are given the same changes.", "As the Fermi level rises through the gap, the defect's charge goes from 0 to −1. (0/−1) is shallow: no deeper state of its hole was found, and a hydrogen-like model with a calculated band mass of 0.27 free-electron masses binds it by roughly 0.012 eV. No positive state was found to be stable in the gap.", "Counting from the valence-band top, the study from r²SCAN's energies, in HSE06's gap of 0.8 eV, has (0/−1) shallow, about 0.012 eV from the valence-band top by a hydrogen-like model.", "At a charge of −1, it has 4 Ge at 2.17 Å, where Ge had 4 Ge at 2.46 Å.", "In DD-RSH-CAM some of the charge is in a band at a charge of 0, so that state is left out.", "The defect's own relaxation in DD-RSH-CAM gained 0.00 eV at −1.", "These further numbers aren't settled. A state at a charge of 0 isn't counted, since some of the charge is in a band. If it is counted, then by DD-RSH-CAM's own states, at 0 and −1, (0/−1) lies 0.01 eV inside the valence band. The energy of so spread a hole depends on the cell. At its one k-point, the perfect crystal's highest filled level lies 0.22 eV below the valence-band top, and the hole gains up to 0.10 eV by exchange with itself.", "The remaining notes are on the crystal's structure and ground state.", "In r²SCAN, a gap as narrow as this crystal's is often half the real one, or less."]}, "run_times": {"this_property": ["Our DFT code, r²SCAN DFPT permittivity and Born charges with their ground state (2 atoms, 9×9×9 k-mesh, 9×9×9 k-mesh for the density and further k-points of its own for the field's response): 17 s on 4 vCPUs (Intel Xeon).", "Our DFT code, RPA@r²SCAN dielectric matrix at one q-point with its ground state (2 atoms, 2×2×2 k-mesh, 410 empty bands, 150 eV screening cutoff): 4 s on 4 vCPUs (Intel Xeon).", "Our DFT code, DD-RSH-CAM single point (2 atoms, 7×7×7 k-mesh): 5 s on 16 vCPUs (AMD EPYC).", "Our DFT code, DD-RSH-CAM's screened stand-in single point with band energies (2 atoms, 7×7×7 k-mesh, bands at 3 k-points): 13 s on 16 vCPUs (AMD EPYC).", "Our DFT code, r²SCAN single point (2 atoms, 6×6×6 k-mesh): 4 s on 4 vCPUs (Intel Xeon).", "Our DFT code, HSE06 single point with band energies (2 atoms, 7×7×7 k-mesh, bands at 3 k-points): 10 s on 16 vCPUs (AMD EPYC).", "Our DFT code, r²SCAN single point with band energies (2 atoms, 7×7×7 k-mesh, bands at 4 k-points): 5 s on 4 vCPUs (Intel Xeon).", "Our DFT code, r²SCAN DFPT Γ-point phonons, permittivity and Born charges with their ground state (2 atoms, 9×9×9 k-mesh, 9×9×9 k-mesh for the density and further k-points of its own for the field's response): 20 s on 4 vCPUs (Intel Xeon).", "pydefect, finite-size charge corrections, 8 runs: 2 to 3 s each on 4 vCPUs (AMD EPYC), summing to 18 s.", "Its runs, timed or not, include those on the perfect crystal, and the semilocal search for the defect's structures."]}}